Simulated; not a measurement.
{"formula": "BaLa2O4", "space_group": "Pnma", "property": "point defect", "of": {"defect": "Cl on O's site", "site": ["O", "4c", 0.0684, 0.25, 0.5778]}, "method": {"name": "HSE06 supercell at one k-point, with the atoms held where r²SCAN left them after a search in PBEsol, and corrected for its size", "program": "VASP 6.6.1, with our DFT code for the band gap and the permittivities, and pydefect 0.10.1 for the correction", "known_error": "Twenty donors' levels were 0.13 eV from measured ones on average, but the eight deeper than 0.1 eV were 0.3 off and the worst 1.2."}, "notes": ["Only the nearest neighbours are listed, so longer bonds may be left out.", "The remaining notes are on the crystal's structure and ground state.", "The gap in r²SCAN is typically 20 to 30% too narrow, by our tests."], "caution": "Some of these results are doubtful; see the notes after them.", "structure": {"cell": {"a": 10.715, "b": 3.703, "c": 12.652}, "sites": [["Ba", "4c", 0.2508, 0.25, 0.1456], ["La", "4c", 0.0733, 0.25, 0.8851], ["La", "4c", 0.0844, 0.25, 0.3886], ["O", "4c", 0.0684, 0.25, 0.5778], ["O", "4c", 0.2852, 0.25, 0.8219], ["O", "4c", 0.3726, 0.25, 0.5164], ["O", "4c", 0.4915, 0.25, 0.2837]], "relaxed_in": "r²SCAN", "starting_structure": "a calculated one from the Materials Project"}, "values": {"host_band_gap_eV": 4.55, "stable_charges": [1, 0], "further_charges_may_be_stable": true, "transition_levels": [{"charges": "+1/0", "above_valence_band_eV": null, "below_conduction_band_eV": null}]}, "ground_state": {"method": "r²SCAN", "program": "our DFT code", "energy_above_hull_meV_per_atom": 0, "magnetic_order": "none"}, "notes_on_the_results": {"notes": ["Charges from +1 to −1 were calculated, in a supercell of 84 atoms whose images lie 10.7 Å apart. There, at one mean-value k-point, away from Γ, VASP relaxed ten defect structures with PBEsol, and then, with r²SCAN, the best at each charge that the defect held. A relaxation stops, often at its first step in the second functional, once it is predicted to gain under 4 meV more in the first or 8 meV in the second, and that gain is counted. One that runs out of steps may have up to 50 meV left. The size correction (after Kumagai and Oba) uses a static permittivity of 24 to 32 by axis. Of three sites it is on the one that is lowest at a charge of +1, by 0.11 and 0.12 eV in PBEsol. Its other charges were started only there, and on another site its levels may differ. Of the four sites that O has, only three were calculated.", "VASP then ran HSE06 on two of the defect's structures and on the perfect cell, with the atoms held. Those are the states that were stable in r²SCAN or might become so, and the hybrid hasn't tested any other charge. The valence-band top is the perfect cell's highest level, moved by r²SCAN's step from its k-point to the true top, and the gap of 4.5 eV is HSE06's by our DFT code.", "As the Fermi level rises through the gap, the defect's charge goes from +1 to 0. (+1/0) isn't settled: at a charge of 0, the search for a trapped electron found only one that has at most a quarter of its orbital on any one atom, and whose depth this method can't give. Such a carrier can still be a small polaron that one atom shares with its neighbours. By r²SCAN or r²SCAN+rVV10, with the self-interaction taken out, most that we examined had over two thirds of their orbital on seven atoms. It isn't known whether the defect can turn negative.", "Counting from the valence-band top, the study from r²SCAN's energies, in the same gap, has (+1/0) not settled.", "At a charge of +1, it has 3 La at 2.85 Å, 2 Ba at 2.91 Å and 6 O at 3.16 to 3.35 Å, where O had 3 La at 2.40 to 2.51 Å, 2 Ba at 2.81 Å and 6 O at 3.07 to 3.35 Å, and lies 0.3 Å off the site.", "In HSE06 some of the charge is in a band at a charge of 0, so that state is left out.", "Much of the conduction-band bottom lies on La, whose 4f levels r²SCAN misplaces, so the defect's levels are less sure than usual. At a charge of −1 the extra electrons spread widely from each of the search's usual starting structures that settled in PBEsol, whose conduction band lies too low. So four distorted starting structures were relaxed again at a k-point where that band lies 0.54 eV higher. None gave a settled structure with those electrons localised in the gap. A DX centre isn't ruled out.", "These further numbers aren't settled. A state at a charge of 0 isn't counted, since some of the charge is in a band. If it is counted, then by HSE06's own states, at +1 and 0, (+1/0) lies 0.01 eV below the conduction-band bottom. The energy of an electron in a wide orbital depends on the cell. At its one k-point, the perfect crystal's lowest empty level lies 0.21 eV above the conduction-band bottom, and the electron gains up to 0.09 eV by exchange with itself.", "HSE06 often makes so wide a gap too narrow, by a few tenths of an eV or, in the widest, by over 2 eV, so levels may lie further from one edge or both than is given, and one just inside the true gap may be missed.", "The remaining notes are on the crystal's structure and ground state.", "Learned potentials relaxed some other structures of this formula and put them higher, and DFT didn't calculate them, so one may still be lower."]}, "run_times": {"this_property": ["Our DFT code, r²SCAN single point (28 atoms, 20 k-points): 31 s on 4 vCPUs (AMD EPYC).", "Our DFT code, HSE06 single point with band energies (28 atoms, 12 k-points, bands at 2 k-points): 4.3 min on 16 vCPUs (AMD EPYC).", "Our DFT code, r²SCAN single point with band energies (28 atoms, 48 k-points, bands at 4 k-points): 13 s on 16 vCPUs (AMD EPYC).", "Our DFT code, r²SCAN DFPT Γ-point phonons, permittivity and Born charges with their ground state (28 atoms, 20 k-points, further k-points of its own for the field's response): 88 s on 16 vCPUs (AMD EPYC).", "pydefect, finite-size charge corrections, 14 runs: 2 to 4 s each on 4 vCPUs, summing to 34 s.", "Its runs, timed or not, include those on the perfect crystal, and the semilocal search for the defect's structures."]}}